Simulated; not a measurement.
{"subject": "Diffusion of Nb in place of Al, with one Al vacancy, along the Σ5 (310)[001] symmetric tilt boundary of CuAl2 (θ phase)", "series": ["Vacancies, alone or with a guest, diffusing along the Σ5 (310)[001] symmetric tilt boundary of CuAl2 (θ phase), in which the moving element changes", "Diffusion of Nb in place of Al, with one Al vacancy, along grain boundaries of CuAl2 (θ phase), in which the boundary changes"], "method": "Plane-wave PAW r²SCAN, at a cutoff of 450 eV, with no spin–orbit coupling, zero-point energy, tunnelling or entropy. The periodic cell has 168 sites and one defect, 9.6 Å from its images. Its size is fixed, as are the atoms at its second boundary, 13.4 Å away. The perfect crystal's cell has 96 sites, and meshes that are about as dense. A learned potential proposed the defect's forms and the hops between them, some of several atoms at once, within about 4.5 Å of the boundary. An optimiser of ours then relaxed on r²SCAN's forces the forms that might be lowest, and the forms and saddles of the lowest routes, aiming at 0.03 eV/Å, on 4 k-points and with a Gaussian smearing of 0.25 eV. It passed by those of the host's hops that the potential, corrected by the case's DFT results, put about 0.3 eV or more under their route's top. Hops in which atoms pass from site to site in a ring round the cell, or that take an antisite about half its width from the rest of the defect, were left out. Each relaxed hop was traced from end to end, in steps that move no atom by more than about 1 Å, so a short one may have no points but its ends and its top. No frequencies were calculated. Each energy is a single point on 23 k-points, with a search for lower electronic states, extrapolated from a smearing of 0.15 eV. There the program solves a few k-points and interpolates to the rest, and the search's trials take a coarser mesh. The other methods are such single points on r²SCAN's deciding structures, on 23 k-points, scaled to their own volume of CuAl2: PBEsol (360 eV, lengths × 1.0011) and RPBE (360 eV, lengths × 1.0199). Lengths, charges and moments are r²SCAN's. A route is a chain of hops that carries Nb on without end, at least partly along the named direction, and its migration barrier is its highest point over that defect's lowest form. A guest and its vacancy or extra atom travel together, within about half the cell's width, so routes on which they part are left out. Of the host's atoms only Al was sent from site to site, so forms and routes with antisites weren't sought, though any that turned up count. They could raise or lower the barrier. Each migration barrier counts from the lowest state in its own cell, so where the boundary binds the mover it can have a higher one than the crystal and still carry more.", "known_errors": "In random cases without a gap, a second search, twice as hard and on another potential, changed the easiest direction's value by 0.03 eV on average (2% of the mean value), and by over 0.1 eV in 4 of 32, and the other direction's by 0.02 eV on average (1% of the mean value), and by over 0.1 eV in 3 of 32. In tests, mostly of metals' grain boundaries, a new search in a cell of about twice the area changed the easiest direction's value by 0.15 eV on average (8% of the mean value), and by over 0.1 eV in 7 of 12, and the other direction's by 0.13 eV on average (6% of the mean value), and by over 0.1 eV in 3 of 11. One ordered boundary or interface at 0 K isn't a real one, which is more disordered and has many routes. ", "lab_check": "Too few measurements could be compared to pass or fail our migration barriers in conducting compounds. The mean error of r²SCAN was 1.56 eV for 3 loosely measured activation energies of guests in films of TiN (205% of their size, with all of ours too high). Such measurements disagree widely, and a film may have open gaps between its grains.", "clean_boundary": {"method": "r²SCAN", "crystal": "θ phase", "sigma": 5, "disorientation_deg": 36.87, "energy_J_m2": 0.273, "excess_volume_A": 0.07, "work_of_separation_J_m2": 2.49, "roomiest_hole_radius_A": 1.96, "roomiest_hole_radius_in_the_bulk_A": 1.85, "repeat_in_coincidence_cells": 1, "found_by": "A search of 829 trials on interatomic potentials, ranked by the learned PET-MAD, varied the grains' slide, the boundary's number of atoms and its repeat, at the crystal's composition. r²SCAN relaxed the lowest candidates, and this is the lowest of those that ended soundly, or the simplest that ties with it."}, "in_the_perfect_crystal": [{"defect": "Nb in place of Al, with one Al vacancy", "searched": {"PET-MAD": {"starts": 122, "forms": 32, "paths": 106}, "r²SCAN": {"forms": 6, "paths": 2, "further_tops_looked_at": 10}}, "forms": [{"form": "A", "Nb": {"neighbours_A": {"Al": [2.81, 2.82, 2.82, 2.82, 2.92, 2.92, 3.53, 3.53, 3.55, 3.55], "Cu": [3.18, 3.18, 3.18, 3.19, 3.19, 3.19, 3.19, 3.19]}, "next_atom_beyond_those_A": 4.42, "Voronoi_volume_A3": 19.4, "from_the_nearest_Al_site_A": 1.35, "Bader_charge_e": 0.59, "moment_muB": 0.0}, "emptiest_Al_site_before_it_was_emptied": {"neighbours_A": {"Cu": [2.56, 2.56, 2.56, 2.56], "Al": [2.7, 2.85, 2.85, 3.07, 3.07, 3.07, 3.07, 3.19, 3.19, 3.19, 3.19]}, "next_atom_beyond_those_A": 4.24, "Voronoi_volume_A3": 15.6}, "nearest_atom_to_that_site_now_A": 1.35, "Nb_to_that_A": 1.35, "over_the_lowest_form_eV": {"r²SCAN": 0.0}}, {"form": "B", "Nb": {"neighbours_A": {"Cu": [2.65, 2.66, 2.73, 2.74], "Al": [2.7, 2.87, 2.92, 2.92, 3.06, 3.06, 3.15, 3.15, 3.15, 3.15]}, "next_atom_beyond_those_A": 4.17, "Voronoi_volume_A3": 17.1, "from_the_nearest_Al_site_A": 0.12, "Bader_charge_e": 0.38, "moment_muB": 0.0}, "emptiest_Al_site_before_it_was_emptied": {"neighbours_A": {"Cu": [2.56, 2.56, 2.56, 2.56], "Al": [2.7, 2.85, 2.85, 3.07, 3.07, 3.07, 3.07, 3.19, 3.19, 3.19, 3.19]}, "next_atom_beyond_those_A": 4.24, "Voronoi_volume_A3": 15.6}, "nearest_atom_to_that_site_now_A": 2.58, "Nb_to_that_A": 2.79, "over_the_lowest_form_eV": {"r²SCAN": 1.04}}], "main_hops": [{"hop": 1, "between_forms": ["B", "B"], "atoms_that_move_A": [["Nb", 2.73]], "Nb_at_the_top": {"neighbours_A": {"Cu": [2.5, 2.5], "Al": [2.78, 2.79, 2.79, 2.79]}, "next_atom_beyond_those_A": 3.14, "Voronoi_volume_A3": 18.1, "Bader_charge_e": 0.56, "moment_muB": 0.0}, "top_over_its_two_ends_eV": {"r²SCAN": [0.73, 0.73]}, "top_over_the_lowest_form_eV": {"r²SCAN": 1.77}}], "lowest_route_in_any_direction": {"hops_in_a_repeat": 6, "repeat_A": 4.8, "highest_hop": 1, "migration_barrier_eV": {"r²SCAN": 1.77, "PBEsol": 1.59, "RPBE": 1.48}}}], "at_the_boundary": [{"defect": "Nb in place of Al, with one Al vacancy", "searched": {"PET-MAD": {"starts": 696, "forms": 320, "paths": 361}, "r²SCAN": {"forms": 33, "paths": 15, "further_tops_looked_at": 13}}, "forms": [{"form": "A", "Nb": {"height_A": 1.31, "neighbours_A": {"Al": [2.61, 2.79, 2.84, 2.85, 2.86, 2.88, 2.89, 3.15, 3.25, 3.27], "Cu": [2.87, 2.88, 3.06, 3.1, 3.42, 3.47]}, "next_atom_beyond_those_A": 3.93, "Voronoi_volume_A3": 17.1, "from_the_nearest_Al_site_A": 0.85, "Bader_charge_e": 0.15, "moment_muB": -0.0}, "emptiest_Al_site_before_it_was_emptied": {"height_A": 0.0, "neighbours_A": {"Cu": [2.38, 2.38, 2.38, 2.38]}, "next_atom_beyond_those_A": 2.66, "Voronoi_volume_A3": 13.7}, "nearest_atom_to_that_site_now_A": 1.93, "Nb_to_that_A": 3.92, "over_the_lowest_form_eV": {"r²SCAN": 0.0}}, {"form": "B", "Nb": {"height_A": 3.2, "neighbours_A": {"Al": [2.64, 2.9, 2.9, 2.9, 2.91, 2.96, 2.97, 3.09, 3.25], "Cu": [2.74, 2.77, 2.8, 2.81]}, "next_atom_beyond_those_A": 3.51, "Voronoi_volume_A3": 16.7, "from_the_nearest_Al_site_A": 0.51, "Bader_charge_e": 0.34, "moment_muB": 0.0}, "emptiest_Al_site_before_it_was_emptied": {"height_A": 0.0, "neighbours_A": {"Cu": [2.38, 2.38, 2.38, 2.38]}, "next_atom_beyond_those_A": 2.66, "Voronoi_volume_A3": 13.7}, "nearest_atom_to_that_site_now_A": 2.19, "Nb_to_that_A": 4.71, "over_the_lowest_form_eV": {"r²SCAN": 0.62}}, {"form": "C", "Nb": {"height_A": 2.34, "neighbours_A": {"Cu": [2.61, 2.65, 2.74, 2.78], "Al": [2.68, 2.83, 2.92, 2.93, 2.96, 2.99, 3.01, 3.23, 3.23, 3.26]}, "next_atom_beyond_those_A": 4.03, "Voronoi_volume_A3": 17.4, "from_the_nearest_Al_site_A": 0.22, "Bader_charge_e": 0.38, "moment_muB": -0.0}, "emptiest_Al_site_before_it_was_emptied": {"height_A": 3.62, "neighbours_A": {"Cu": [2.54, 2.54, 2.56, 2.56], "Al": [2.68, 2.83, 2.83, 3.04, 3.04, 3.06, 3.06, 3.15, 3.18, 3.27]}, "next_atom_beyond_those_A": 3.62, "Voronoi_volume_A3": 15.6}, "nearest_atom_to_that_site_now_A": 2.58, "Nb_to_that_A": 2.61, "over_the_lowest_form_eV": {"r²SCAN": 1.37}}, {"form": "D", "Nb": {"height_A": 4.27, "neighbours_A": {"Al": [2.61, 2.82, 2.83, 2.86, 2.88, 2.95, 2.99, 2.99], "Cu": [2.84, 2.86, 2.89, 2.9]}, "next_atom_beyond_those_A": 3.57, "Voronoi_volume_A3": 17.2, "from_the_nearest_Al_site_A": 0.72, "moment_muB": 0.0}, "emptiest_Al_site_before_it_was_emptied": {"height_A": 2.27, "neighbours_A": {"Cu": [2.52, 2.52, 2.54, 2.54], "Al": [2.64, 2.83, 2.83, 2.85, 3.11, 3.13, 3.13, 3.13]}, "next_atom_beyond_those_A": 3.27, "Voronoi_volume_A3": 15.4}, "nearest_atom_to_that_site_now_A": 2.38, "Nb_to_that_A": 3.27, "over_the_lowest_form_eV": {"r²SCAN": 1.39}}, {"form": "E", "Nb": {"height_A": 2.47, "neighbours_A": {"Al": [2.6, 2.75, 2.78, 2.78, 2.83, 2.86, 2.95], "Cu": [2.88, 2.89, 2.91, 2.92]}, "next_atom_beyond_those_A": 3.46, "Voronoi_volume_A3": 17.2, "from_the_nearest_Al_site_A": 0.9, "moment_muB": -0.0}, "emptiest_Al_site_before_it_was_emptied": {"height_A": 3.52, "neighbours_A": {"Cu": [2.52, 2.52, 2.54, 2.54], "Al": [2.71, 2.86, 2.86, 3.06, 3.06, 3.1, 3.1, 3.17, 3.18, 3.19]}, "next_atom_beyond_those_A": 3.53, "Voronoi_volume_A3": 15.6}, "nearest_atom_to_that_site_now_A": 2.47, "Nb_to_that_A": 2.86, "host_atoms_well_off_their_sites": 1, "over_the_lowest_form_eV": {"r²SCAN": 1.81}}], "main_hops": [{"hop": 1, "between_forms": ["one that isn't listed", "one that isn't listed"], "atoms_that_move_A": [["Nb", 2.05], ["Al", 0.93]], "Nb_at_the_top": {"height_A": 3.07, "neighbours_A": {"Cu": [2.54, 2.56, 2.82, 2.96], "Al": [2.82, 2.85, 2.86, 2.96, 2.97, 2.98]}, "next_atom_beyond_those_A": 3.38, "Voronoi_volume_A3": 18.2, "Bader_charge_e": 0.65, "moment_muB": -0.0}, "top_over_the_lowest_form_eV": {"r²SCAN": 1.87}}, {"hop": 2, "between_forms": ["D", "C"], "atoms_that_move_A": [["Nb", 3.07]], "Nb_at_the_top": {"height_A": 3.07, "neighbours_A": {"Cu": [2.54, 2.56, 2.83, 2.96], "Al": [2.82, 2.85, 2.85, 2.95, 2.97, 2.97]}, "next_atom_beyond_those_A": 3.47, "Voronoi_volume_A3": 18.2, "Bader_charge_e": 0.64, "moment_muB": -0.0}, "top_over_its_two_ends_eV": {"r²SCAN": [0.48, 0.5]}, "top_over_the_lowest_form_eV": {"r²SCAN": 1.87}}, {"hop": 3, "between_forms": ["one that isn't listed", "one that isn't listed"], "atoms_that_move_A": [["Al", 3.15]], "Al_at_the_top": {"height_A": 2.75, "neighbours_A": {"Cu": [2.43, 2.44], "Al": [2.56, 2.62, 2.63]}, "next_atom_beyond_those_A": 2.96, "Voronoi_volume_A3": 18.9, "moment_muB": -0.0}, "top_over_the_lowest_form_eV": {"r²SCAN": 2.89}}, {"hop": 4, "between_forms": ["E", "B"], "atoms_that_move_A": [["Nb", 2.65], ["Al", 1.85]], "Nb_at_the_top": {"height_A": 2.26, "neighbours_A": {"Cu": [2.6, 2.72, 3.16, 3.22], "Al": [2.64, 2.7, 2.73, 2.84, 2.86, 3.07]}, "next_atom_beyond_those_A": 3.35, "Voronoi_volume_A3": 18.7, "moment_muB": -0.0}, "top_over_its_two_ends_eV": {"r²SCAN": [1.14, 2.33]}, "top_over_the_lowest_form_eV": {"r²SCAN": 2.95}}], "lowest_route_along_[001]": {"hops_in_a_repeat": 9, "repeat_A": {"[001]": 4.8, "[1-30]": 0.0}, "highest_hop": 2, "migration_barrier_eV": {"r²SCAN": 1.87, "PBEsol": 1.68, "RPBE": 1.64}}, "lowest_route_along_[1-30]": {"hops_in_a_repeat": 22, "repeat_A": {"[001]": 2.4, "[1-30]": 9.49}, "highest_hop": 4, "migration_barrier_eV": {"r²SCAN": 2.95, "PBEsol": 2.9, "RPBE": 2.55}}}], "result": {"in the perfect crystal": {"migration_barrier_eV": {"r²SCAN": 1.77, "PBEsol": 1.59, "RPBE": 1.48}}, "along [001]": {"migration_barrier_eV": {"r²SCAN": 1.87, "PBEsol": 1.68, "RPBE": 1.64}}, "along [1-30]": {"migration_barrier_eV": {"r²SCAN": 2.95, "PBEsol": 2.9, "RPBE": 2.55}}, "segregation_energy_eV_negative_if_bound": {"r²SCAN": -0.49, "PBEsol": -0.51, "RPBE": -0.55}, "easiest_top_over_the_lowest_state_in_the_perfect_crystal_eV": {"r²SCAN": 1.39, "PBEsol": 1.18, "RPBE": 1.1}, "easiest_direction_less_the_perfect_crystal_eV": {"r²SCAN": 0.1, "PBEsol": 0.1, "RPBE": 0.17}, "agreement": "The methods agree on the sign. In r²SCAN, PBEsol and RPBE the migration barrier is higher along the boundary. They span 0.07 eV, or 41% of the largest.", "with_the_segregation_energy_counted": {"about": "That difference plus the segregation energy is the change in the activation energy of the flux that this defect carries, while it's dilute and in equilibrium with the perfect crystal. A strongly bound one soon fills its sites, and then gains less. Another defect may carry more.", "easiest_direction_less_the_perfect_crystal_eV": {"r²SCAN": -0.38, "PBEsol": -0.41, "RPBE": -0.38}, "agreement": "The methods agree on the sign. In r²SCAN, PBEsol and RPBE that flux has a lower activation energy along the boundary. They span 0.03 eV, or 7% of the largest."}, "log10_rates": {"about": "The common logarithm of (kT/h) exp(−E/kT), per second, with that migration barrier as E. The prefactor is assumed, and entropies and correlation are left out, so it may be off by a few powers of ten. It's for a defect that is already there.", "at_100_C": {"easiest direction": {"r²SCAN": -12.4, "PBEsol": -9.8, "RPBE": -9.3, "spread": 3.1}, "perfect crystal": {"r²SCAN": -11.0, "PBEsol": -8.6, "RPBE": -7.1, "spread": 3.9}}, "at_400_C": {"easiest direction": {"r²SCAN": -0.9, "PBEsol": 0.6, "RPBE": 0.9, "spread": 1.8}, "perfect crystal": {"r²SCAN": -0.1, "PBEsol": 1.2, "RPBE": 2.1, "spread": 2.2}}}}, "structures": {"of": "Nb in place of Al, with one Al vacancy, at the boundary, relaxed in r²SCAN", "cell_A": [[9.5995, 0.0, 0.0], [-2.3999, 9.4891, 0.0], [0.0, 0.0, 26.7024]], "boundary_at_z_A": 13.35, "symbols": "Cu Cu Cu Cu Cu Cu Cu Cu Cu Cu Cu Cu Al Al Al Al Al Al Al Al Al Al Al Al Al Al Al Al Cu Cu Cu Cu Cu Cu Cu Cu Cu Cu Cu Cu Cu Cu Cu Cu Cu Cu Cu Cu Cu Cu Cu Cu Cu Cu Cu Cu Cu Cu Cu Cu Cu Cu Cu Cu Cu Cu Cu Cu Cu Cu Cu Cu Al Al Al Al Al Al Al Al Al Al Al Al Al Al Al Al Al Al Al Al Al Al Al Al Al Al Al Al Al Al Al Al Al Al Al Al Al Al Al Al Al Al Al Al Al Al Al Al Al Al Al Al Al Al Al Al Al Al Al Al Al Al Al Al Al Al Al Al Al Al Al Al Al Al Al Al Al Al Al Al Al Al Al Al Al Al Al Al Al Al Al Al Al Al Nb", "lowest_form_A": [[1.2, 1.06, 0.0], [3.6, 1.06, 0.0], [5.97, 4.74, 1.99], [3.63, 4.74, 1.99], [3.63, 4.74, 24.72], [5.97, 4.74, 24.72], [6.0, 1.06, 0.0], [8.4, 1.06, 0.0], [10.77, 4.74, 1.99], [8.43, 4.74, 1.99], [8.43, 4.74, 24.72], [10.77, 4.74, 24.72], [4.8, 6.38, 0.0], [4.8, 3.39, 0.0], [2.4, 5.23, 0.0], [2.4, 8.3, 0.0], [4.8, 8.8, 1.51], [2.4, 2.55, 1.64], [2.4, 2.55, 25.06], [4.8, 8.8, 25.19], [9.6, 6.38, 0.0], [9.6, 3.39, 0.0], [7.2, 5.23, 0.0], [7.2, 8.3, 0.0], [9.6, 8.8, 1.51], [7.2, 2.55, 1.64], [7.2, 2.55, 25.06], [9.6, 8.8, 25.19], [6.0, 8.55, 3.81], [3.61, 8.56, 3.8], [1.21, 2.83, 5.72], [3.61, 2.83, 5.72], [3.6, 6.63, 7.67], [6.01, 6.63, 7.68], [3.6, 0.91, 9.47], [1.22, 0.94, 9.52], [3.54, 4.69, 11.37], [1.2, 4.69, 11.48], [6.02, 8.4, 13.34], [3.6, 8.38, 13.35], [1.11, 4.85, 15.4], [3.5, 4.76, 15.31], [1.16, 0.96, 17.1], [3.55, 0.95, 17.12], [5.96, 6.66, 19.05], [3.56, 6.67, 19.08], [3.58, 2.84, 20.96], [1.18, 2.84, 20.96], [3.6, 8.57, 22.9], [5.99, 8.57, 22.91], [10.8, 8.55, 3.8], [8.41, 8.55, 3.8], [6.01, 2.82, 5.75], [8.41, 2.83, 5.75], [8.4, 6.62, 7.68], [10.79, 6.62, 7.66], [8.41, 0.9, 9.54], [6.04, 0.87, 9.52], [8.38, 4.7, 11.5], [5.99, 4.66, 11.5], [10.79, 8.49, 13.37], [8.42, 8.49, 13.36], [5.95, 4.69, 15.19], [8.32, 4.74, 15.19], [5.98, 0.93, 17.16], [8.36, 0.94, 17.15], [10.75, 6.67, 19.1], [8.36, 6.67, 19.06], [8.38, 2.84, 20.95], [5.98, 2.85, 20.95], [8.4, 8.56, 22.9], [10.79, 8.57, 22.91], [4.8, 0.72, 2.25], [2.4, 6.95, 2.28], [4.81, 3.11, 3.52], [4.8, 6.3, 3.63], [2.41, 1.3, 4.08], [2.4, 4.5, 4.22], [2.4, 6.93, 5.41], [4.8, 0.59, 5.47], [4.81, 5.08, 6.03], [4.8, 8.25, 6.08], [2.4, 1.19, 7.26], [2.4, 4.4, 7.34], [2.4, 8.86, 7.89], [4.82, 2.53, 7.95], [4.8, 4.97, 9.2], [4.81, 8.14, 9.34], [2.39, 3.18, 9.7], [2.37, 6.39, 9.92], [4.86, 2.48, 10.96], [2.23, 8.89, 11.14], [4.8, 6.85, 11.76], [1.73, 3.44, 13.64], [2.35, 6.14, 13.37], [4.49, 3.74, 13.34], [4.94, 1.11, 13.38], [2.4, 0.74, 14.83], [4.8, 6.9, 14.97], [2.37, 8.76, 15.62], [4.78, 2.55, 15.72], [2.35, 6.39, 16.88], [2.34, 3.23, 16.96], [4.76, 8.18, 17.4], [4.75, 5.02, 17.51], [4.77, 2.57, 18.72], [2.36, 8.9, 18.8], [2.37, 4.42, 19.35], [2.37, 1.22, 19.38], [4.78, 8.3, 20.64], [4.77, 5.09, 20.68], [4.79, 0.61, 21.23], [2.37, 6.95, 21.32], [2.39, 4.5, 22.48], [2.39, 1.32, 22.62], [4.8, 6.3, 23.08], [4.79, 3.12, 23.17], [2.4, 6.95, 24.43], [4.8, 0.73, 24.45], [9.6, 0.72, 2.25], [7.2, 6.95, 2.28], [9.6, 3.11, 3.52], [9.6, 6.29, 3.63], [7.21, 1.3, 4.09], [7.21, 4.5, 4.23], [7.2, 6.91, 5.41], [9.61, 0.58, 5.48], [9.6, 5.07, 6.03], [9.6, 8.25, 6.08], [7.22, 1.17, 7.28], [7.2, 4.37, 7.42], [7.22, 8.86, 7.91], [9.61, 2.56, 7.98], [9.59, 5.0, 9.25], [9.6, 8.17, 9.32], [7.22, 3.17, 9.8], [7.2, 6.37, 9.96], [9.57, 2.52, 11.11], [7.39, 8.88, 11.14], [9.6, 6.9, 11.79], [7.23, 0.59, 11.79], [7.33, 3.17, 13.3], [7.21, 6.13, 13.33], [9.57, 1.15, 13.38], [7.22, 0.61, 14.9], [9.54, 6.97, 14.99], [7.22, 8.76, 15.61], [9.5, 2.6, 15.63], [7.14, 6.34, 16.81], [7.16, 3.22, 16.92], [9.56, 8.21, 17.42], [9.52, 5.01, 17.55], [9.58, 2.57, 18.72], [7.16, 8.9, 18.79], [7.17, 4.41, 19.31], [7.18, 1.2, 19.4], [9.57, 8.31, 20.64], [9.56, 5.08, 20.68], [9.59, 0.6, 21.22], [7.17, 6.94, 21.3], [7.2, 4.5, 22.48], [7.19, 1.32, 22.62], [9.6, 6.3, 23.08], [9.59, 3.12, 23.18], [7.19, 6.95, 24.43], [9.6, 0.73, 24.45], [2.47, 1.51, 12.04]], "top_of_the_easiest_route_A": [[1.2, 1.06, 0.0], [3.6, 1.06, 0.0], [5.97, 4.74, 1.99], [3.63, 4.74, 1.99], [3.63, 4.74, 24.72], [5.97, 4.74, 24.72], [6.0, 1.06, 0.0], [8.4, 1.06, 0.0], [10.77, 4.74, 1.99], [8.43, 4.74, 1.99], [8.43, 4.74, 24.72], [10.77, 4.74, 24.72], [4.8, 6.38, 0.0], [4.8, 3.39, 0.0], [2.4, 5.23, 0.0], [2.4, 8.3, 0.0], [4.8, 8.8, 1.51], [2.4, 2.55, 1.64], [2.4, 2.55, 25.06], [4.8, 8.8, 25.19], [9.6, 6.38, 0.0], [9.6, 3.39, 0.0], [7.2, 5.23, 0.0], [7.2, 8.3, 0.0], [9.6, 8.8, 1.51], [7.2, 2.55, 1.64], [7.2, 2.55, 25.06], [9.6, 8.8, 25.19], [6.0, 8.54, 3.79], [3.61, 8.54, 3.8], [1.2, 2.81, 5.76], [3.58, 2.8, 5.77], [3.57, 6.58, 7.6], [5.96, 6.58, 7.62], [3.5, 0.84, 9.5], [1.1, 0.62, 9.47], [3.47, 4.82, 11.4], [1.13, 5.17, 11.48], [5.92, 8.54, 13.36], [3.51, 8.52, 13.35], [1.15, 4.83, 15.32], [3.51, 4.83, 15.35], [1.14, 1.01, 17.09], [3.53, 1.01, 17.13], [5.96, 6.72, 19.07], [3.55, 6.73, 19.07], [3.58, 2.87, 20.95], [1.18, 2.88, 20.95], [3.6, 8.59, 22.91], [5.99, 8.59, 22.9], [10.8, 8.55, 3.78], [8.4, 8.54, 3.8], [6.0, 2.79, 5.74], [8.4, 2.78, 5.77], [8.38, 6.54, 7.6], [10.79, 6.56, 7.57], [8.36, 0.93, 9.62], [5.94, 0.91, 9.57], [8.32, 4.73, 11.37], [5.96, 4.71, 11.4], [10.71, 8.56, 13.35], [8.29, 8.6, 13.36], [5.97, 4.82, 15.34], [8.32, 4.81, 15.3], [5.95, 0.99, 17.14], [8.34, 1.01, 17.09], [10.75, 6.72, 19.07], [8.36, 6.72, 19.08], [8.38, 2.87, 20.94], [5.98, 2.88, 20.96], [8.39, 8.59, 22.9], [10.78, 8.59, 22.91], [4.8, 0.72, 2.25], [2.41, 6.94, 2.27], [4.8, 3.1, 3.53], [4.81, 6.28, 3.63], [2.4, 1.3, 4.08], [2.41, 4.46, 4.22], [2.4, 6.91, 5.36], [4.8, 0.57, 5.46], [4.76, 5.01, 6.03], [4.78, 8.25, 6.07], [2.36, 1.17, 7.32], [2.36, 4.19, 7.67], [2.37, 8.84, 7.87], [4.76, 2.5, 7.99], [4.74, 4.92, 9.17], [4.74, 8.15, 9.26], [2.4, 6.34, 9.77], [4.47, 2.59, 10.96], [2.34, 8.74, 11.1], [4.74, 6.96, 11.76], [2.36, 0.66, 11.74], [2.36, 3.12, 13.15], [2.33, 6.23, 13.44], [4.73, 4.26, 13.37], [4.75, 1.3, 13.31], [2.32, 0.83, 14.82], [4.73, 7.02, 14.98], [2.31, 8.87, 15.58], [4.75, 2.62, 15.65], [2.34, 6.46, 16.84], [2.32, 3.26, 16.95], [4.75, 8.25, 17.41], [4.75, 5.07, 17.57], [4.76, 2.62, 18.72], [2.34, 8.96, 18.8], [2.37, 4.47, 19.34], [2.35, 1.25, 19.38], [4.78, 8.34, 20.64], [4.76, 5.13, 20.68], [4.78, 0.64, 21.24], [2.37, 6.97, 21.31], [2.39, 4.53, 22.48], [2.38, 1.34, 22.61], [4.8, 6.32, 23.08], [4.79, 3.13, 23.17], [2.39, 6.96, 24.42], [4.8, 0.74, 24.46], [9.6, 0.72, 2.25], [7.2, 6.94, 2.27], [9.6, 3.11, 3.54], [9.6, 6.28, 3.63], [7.21, 1.29, 4.08], [7.2, 4.46, 4.23], [7.18, 6.9, 5.38], [9.61, 0.58, 5.47], [9.62, 5.01, 6.0], [9.6, 8.23, 6.05], [7.17, 1.16, 7.33], [7.16, 4.33, 7.37], [7.12, 8.77, 7.83], [9.56, 2.48, 8.02], [9.55, 4.97, 9.18], [9.59, 8.04, 9.22], [7.11, 3.15, 9.79], [7.13, 6.28, 9.82], [7.04, 8.66, 11.1], [9.36, 7.08, 11.79], [7.08, 0.72, 11.82], [7.17, 3.18, 13.31], [7.11, 6.18, 13.36], [9.57, 4.26, 13.31], [9.55, 1.43, 12.9], [7.13, 0.77, 14.84], [9.49, 7.04, 14.97], [7.13, 8.85, 15.57], [9.54, 2.55, 15.47], [7.15, 6.45, 16.85], [7.16, 3.25, 16.94], [9.55, 8.26, 17.41], [9.54, 5.06, 17.54], [9.56, 2.62, 18.7], [7.15, 8.96, 18.78], [7.16, 4.47, 19.34], [7.16, 1.25, 19.38], [9.58, 8.34, 20.64], [9.57, 5.12, 20.68], [9.59, 0.63, 21.22], [7.17, 6.96, 21.31], [7.19, 4.53, 22.48], [7.19, 1.34, 22.61], [9.6, 6.32, 23.08], [9.59, 3.13, 23.16], [7.19, 6.96, 24.42], [9.6, 0.75, 24.45], [1.63, 2.99, 10.28]]}, "run_times": ["search for forms and paths on the learned potential PET-MAD (167 atoms): 8,202 s on 16 vCPUs (AMD EPYC 9755).", "r²SCAN relaxations of forms, paths and saddles in the DFT code, 19 runs (167 atoms): 16 to 186 s each on one H100.", "force constants on the learned potential PET-MAD, from which DFT's optimiser starts, 17 runs (167 atoms): 54 to 279 s each on 8 vCPUs (AMD EPYC 9755).", "search for forms and paths on the learned potential PET-MAD, 17 runs (95 to 167 atoms): 3 to 1,544 s each on 8 vCPUs (AMD EPYC, AMD EPYC 9755, Intel Xeon).", "r²SCAN single point, with a search for lower electronic states, in the DFT code, 13 runs (95 to 168 atoms): 19 to 46 s each on one H100.", "PBEsol stresses of the perfect crystal, for its lattice, in the DFT code (6 atoms): 51 s on 16 vCPUs (AMD EPYC).", "PBEsol single point, with a search for lower electronic states, in the DFT code, 7 runs (95 to 168 atoms): 17 to 27 s each on one H100.", "RPBE stresses of the perfect crystal, for its lattice, in the DFT code (6 atoms): 49 s on 16 vCPUs (AMD EPYC).", "RPBE single point, with a search for lower electronic states, in the DFT code, 7 runs (95 to 168 atoms): 17 to 43 s each on one H100.", "r²SCAN relaxations of forms, paths and saddles in the DFT code, 16 runs (95 atoms): 160 to 1,466 s each on 8 vCPUs (AMD EPYC 9755).", "r²SCAN single point, with a search for lower electronic states, in the DFT code (96 atoms): 247 s on 8 vCPUs (AMD EPYC).", "PBEsol single point, with a search for lower electronic states, in the DFT code (96 atoms): 120 s on 8 vCPUs (AMD EPYC).", "RPBE single point, with a search for lower electronic states, in the DFT code (96 atoms): 129 s on 8 vCPUs (AMD EPYC)."]}